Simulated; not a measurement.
{"formula": "WS2", "space_group": "P6_3/mmc", "property": "point defect", "of": {"defect": "Bi on S's site"}, "method": {"name": "HSE06 supercell at one k-point, with the atoms relaxed from where r²SCAN+rVV10 left them after a search in PBEsol, and corrected for its size, with r²SCAN+rVV10's changes of energy in a larger supercell of 114 atoms", "program": "VASP 6.6.1, with our DFT code for the band gap and the permittivities, and pydefect 0.10.1 for the correction", "known_error": "This sort of defect wasn't checked systematically, but donors' levels deeper than 0.1 eV were 0.3 eV from measured ones on average, and anion vacancies' 0.5 eV; those tests had no larger supercell and no relaxation in the hybrid. This method failed a later check on impurities of many sorts, though it would have passed without the cases in Ge. It missed 11 of 52 measured levels, and we allowed at most a fifth. With each missed one put at a band edge, it was off by 17% of the gap on average, and a guess of mid-gap by 24%. That leaves out 54 more, which it hadn't settled or hadn't been run for. Of the 33 in hosts other than Ge it missed 2, and was off by 9%, against that guess's 24%."}, "notes": ["Charges from +1 to −1 were calculated, in a supercell of 54 atoms whose images lie 9.5 Å apart. There, at one mean-value k-point, away from Γ, VASP relaxed ten defect structures with PBEsol, and then, with r²SCAN+rVV10, the best at each charge that the defect held. A relaxation stops, often at its first step in the second functional, once it is predicted to gain under 4 meV more in the first or 8 meV in the second, and that gain is counted. One that runs out of steps may have up to 50 meV left. The size correction (after Kumagai and Oba) uses a static permittivity of 5.4 to 13.3 by axis.", "Spin–orbit coupling is left out, and could move a level in the 6p shell of Bi by half an eV or more, though hardly one in its 6s shell.", "Only the nearest neighbours are listed, so longer bonds may be left out.", "The remaining notes are on the crystal's structure and ground state.", "The gap in r²SCAN+rVV10 is typically 20 to 30% too narrow, by our tests."], "values": {"host_band_gap_eV": 1.59, "stable_charges": [0, -1], "transition_levels": [{"charges": "0/-1", "above_valence_band_eV": 0.25, "below_conduction_band_eV": 1.34}], "capture_of_a_carrier": {"charge_before": 0, "captures": "electron", "zero_phonon_line_eV": 1.34, "relaxation_energy_eV": 0.09, "mean_phonon_energy_meV": 22, "huang_rhys_factor": 4.3, "classical_barrier_to_nonradiative_capture_eV": 4.11, "emission_peak_if_radiative_eV": 1.25, "emission_width_at_300_K_eV": 0.17}}, "structure": {"cell": {"a": 3.17, "c": 12.492}, "sites": [["W", "2c", "1/3", "2/3", 0.25], ["S", "4f", "1/3", "2/3", 0.6249]], "relaxed_in": "r²SCAN+rVV10", "starting_structure": "a measured one from the Crystallography Open Database"}, "ground_state": {"method": "r²SCAN+rVV10", "program": "our DFT code", "energy_above_hull_meV_per_atom": 0, "magnetic_order": "none"}, "notes_on_the_results": {"notes": ["VASP then relaxed the perfect cell and three of the defect's structures in HSE06, on the same lattice but without dispersion forces. The perfect cell's atoms moved by up to 0.02 Å, which gained 0.13 eV, and the defect's structures were given the same moves beforehand. The valence-band top is the perfect cell's highest level, moved by r²SCAN's step from its k-point to the true top. The gap of 1.59 eV is HSE06's by our DFT code on r²SCAN's structure, plus the 0.01 eV by which relaxing widened it at the cell's k-point. These values leave out spin–orbit coupling, which narrows the ground state's gap by 0.05 eV.", "With r²SCAN+rVV10, VASP also relaxed the states that are stable or nearly so in a larger supercell, of 114 atoms whose images lie 13.8 Å apart, and corrected them likewise. That changed their energies by +0.02 eV at +1, +0.04 eV at 0 and −0.06 eV at −1. HSE06 wasn't run in that cell, and its energies at those charges are given the same changes.", "As the Fermi level rises through the gap, the defect's charge goes from 0 to −1. (0/−1) lies 0.25 eV above the valence-band top and 1.34 eV below the conduction-band bottom. No positive state was found to be stable in the gap (though the crossing (+1/0) lies only 0.15 eV inside the valence band).", "Counting from the valence-band top, the study from r²SCAN+rVV10's energies, in HSE06's gap of 1.58 eV on r²SCAN's structure, has (0/−1) at 0.30 eV.", "At a charge of −1, it has 3 W at 2.77 Å and 9 S at 3.22 to 3.33 Å, where S had 3 W at 2.40 Å and 6 S at 3.17 Å, and lies 0.4 Å off the site. At a charge of 0, with one unpaired electron and 63% of the atoms' spin on two W and one Bi, it has 3 W at 2.81 to 2.85 Å and 9 S at 3.22 to 3.26 Å, where S had 3 W at 2.40 Å and 6 S at 3.17 Å, and lies 0.5 Å off the site.", "The defect's own relaxation in HSE06 gained 0.00 eV at +1, 0.00 eV at 0 and 0.00 eV at −1.", "At a charge of 0 the defect can capture an electron from the conduction-band bottom, which frees 1.34 eV. The atoms then move, by 1.6 amu^½ Å in mass-weighted distance, and give 0.09 eV to phonons, so the emission peaks at 1.25 eV. By the forces that set off that motion, the phonons' mean energy is 22 meV, and so the Huang–Rhys factor is 4.3. That makes the band 0.11 eV wide at half its height in the cold, and 0.17 eV at 300 K. The two states' parabolas cross 4.1 eV up, which is the classical barrier to capture without light. Any error in HSE06's gap passes into these energies. Stiff modes rule the phonons' mean energy, so the Huang–Rhys factor is a lower bound. In our one test, HSE06 put the emission of C in GaN 0.6 eV too low.", "The functionals r²SCAN+rVV10, HSE06 and DD-RSH-CAM agree that this defect can turn negative (an acceptor level), and that it is stable at a charge of 0 and −1. A level counts here however deep it is, and needn't dope the crystal. The one level that can be compared is (0/−1): r²SCAN+rVV10, HSE06 and DD-RSH-CAM put it 19%, 16% and 19% of the way up their gaps, and differ by 3% of the gap. These results aren't independent: each hybrid starts from r²SCAN+rVV10's structures and spins and tries no other charge, and r²SCAN+rVV10 takes HSE06's band edges.", "Across a series of dopants on S's site in this crystal, r²SCAN+rVV10 and HSE06 agree on the trend of the levels that both give as values. Among 6 dopants, 13 pairs of those levels have the same charges and lie at least 5% of the gap apart in some functional, and both put 13 of these pairs in the same order. That leaves out any level that one of them doesn't settle, on which they may agree less. On whether a dopant can turn positive, negative, both or neither anywhere in the gap, they agree for 9 of the 9 whose stable charges both give. DD-RSH-CAM has too few of those levels to be compared."]}, "run_times": {"this_property": ["Our DFT code, r²SCAN single point, 2 runs (6 atoms): 5 s (98 k-points) and 5 s (432 k-points) on 4 vCPUs (AMD EPYC).", "Our DFT code, r²SCAN single point with band energies, 4 runs (6 atoms): from 4 s (98 k-points, bands at 7 k-points) to 5 s (98 k-points, bands at 21 k-points) on 4 vCPUs (AMD EPYC), summing to 18 s.", "Our DFT code, HSE06 single point with band energies (6 atoms, 243 k-points, bands at 4 k-points): 33 s on 16 vCPUs (AMD EPYC).", "Our DFT code, r²SCAN DFPT Γ-point phonons, permittivity and Born charges with their ground state (6 atoms, 243 k-points, further k-points of its own for the field's response): 18 s on 16 vCPUs (AMD EPYC).", "pydefect, finite-size charge corrections, 21 runs: 2 to 3 s each on 4 vCPUs, summing to 51 s.", "Its runs, timed or not, include those on the perfect crystal, and the semilocal search for the defect's structures."]}}